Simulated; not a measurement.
{"formula": "K4Be3O5", "space_group": "C2/c", "property": "spin–orbit splittings at the band edges", "method": {"name": "r²SCAN with spin–orbit coupling", "program": "dft", "known_error": "In our tests on 11 semiconductors with no atom heavier than tellurium, r²SCAN's split-off energies were typically 5% under the measured ones (in Carrier and Wei, arXiv:cond-mat/0403409), while its gaps are usually too narrow, and its spin splittings have had only one test against measurement (Sakano et al., arXiv:1205.3005)."}, "notes": ["The bands, and so the gap, were made self-consistent with spin–orbit coupling, with no atom moved.", "The crystal has an inversion, which with time reversal keeps every level twofold, so no band's spins are split.", "Coordinates of k are in the reciprocal axes of the conventional cell.", "The remaining notes are on the crystal's structure and ground state.", "The gap in r²SCAN is typically 20 to 30% too narrow, by our tests."], "values": {"r²SCAN_gap_without_the_coupling_eV": 3.92, "r²SCAN_gap_with_the_coupling_eV": 3.92, "valence_top_at": "near k = (0.53, 0.03, −0.75)", "conduction_bottom_at": "Γ", "valence_spin_splitting_meV": 0, "valence_spin_splitting_coefficient_α_eV_Å": 0, "conduction_spin_splitting_meV": 0, "conduction_spin_splitting_coefficient_α_eV_Å": 0}, "structure": {"cell": {"a": 10.28, "b": 7.214, "c": 10.733, "beta": 118.1}, "sites": [["K", "8f", 0.1659, 0.107, 0.0937], ["K", "8f", 0.1726, 0.4203, 0.5767], ["Be", "4e", 0, 0.2314, 0.25], ["Be", "4e", 0, 0.5197, 0.25], ["Be", "4e", 0, 0.8096, 0.25], ["O", "4e", 0, 0.021, 0.25], ["O", "8f", 0.052, 0.324, 0.8783], ["O", "8f", 0.1274, 0.3609, 0.2672]], "relaxed_in": "r²SCAN", "starting_structure": "a calculated one from the Materials Project"}, "ground_state": {"method": "r²SCAN", "program": "dft", "energy_above_hull_meV_per_atom": 0, "magnetic_order": "none"}, "notes_on_the_results": {"notes": ["Without the coupling, neither edge is a threefold level that lies clear of the other bands, so no split-off energy is given."]}, "run_times": {"this_property": ["r²SCAN+SOC single point with band energies (24 atoms, 40 k-points, with a search for the band edges over many further k-points): 22 s on 16 vCPUs (AMD EPYC)."]}}